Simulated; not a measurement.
{"formula": "TaRu", "space_group": "P4/mmm", "property": "phonon spectrum", "method": {"name": "harmonic phonons by finite displacements in r²SCAN", "program": "Our DFT code for the forces and phonopy 4.13 for the interpolation, with our own scripts for the force constants and sums", "known_error": "In our tests of r²SCAN, 11 of 136 crystals with a measured structure had an imaginary mode, and in 7 crystals whose lowest mode was at 20i to 73i cm⁻¹, VASP's lay within 9 cm⁻¹ of it."}, "notes": ["The force constants are from frozen waves at 10 distinct wavevectors, on a superlattice that is at least 10 Å across.", "The electrons are smeared by 0.15 eV, which weakens any anomaly that comes from the Fermi surface.", "The zone's boundary is listed only where a wave doubles the cell.", "In a metal an imaginary mode can depend on the functional: in our test on a compound without moments, one of about 70i cm⁻¹ in r²SCAN was a real 75 in PBEsol.", "The k-points can move a metal's low modes far: in our tests a denser mesh raised one by half in one metal, and made a large imaginary one real in another.", "The dispersion's lines are in the reciprocal axes of the conventional cell, and run from Γ up to the wave that doubles the primitive cell. A point with * is interpolated, which is least sure for the lowest branches, and can make a real mode imaginary.", "A negative frequency is an imaginary one.", "The values leave out spin–orbit coupling.", "The remaining notes are on the crystal's structure and ground state.", "A real form can lie above another if it is made at high pressure or temperature. DFT can also misrank two forms, as r²SCAN puts rutile above anatase, and hcp Co above bcc."], "caution": "Some of these results are doubtful; see the notes after them.", "values": {"has_imaginary_modes": true, "most_imaginary_frequency_cm-1": -145, "most_imaginary_at": "R", "highest_frequency_cm-1": 233, "optical_frequencies_at_gamma_cm-1": [145, 154, 154], "frequencies_at_zone_boundary_cm-1": {"R": [-145, 92, 100, 102, 196, 199], "Z": [-110, 60, 60, 95, 95, 165], "M": [83, 112, 149, 149, 233, 233], "X": [87, 112, 124, 161, 185, 209], "A": [102, 120, 165, 165, 195, 195]}, "dispersion_cm-1": {"(ζ, 0, 0)": {"ζ = 0": [0, 0, 0, 145, 154, 154], "ζ = 1/8*": [29, 40, 64, 148, 155, 157], "ζ = 1/4*": [57, 72, 121, 149, 157, 175], "ζ = 3/8*": [79, 96, 139, 159, 166, 199], "ζ = 1/2": [87, 112, 124, 161, 185, 209]}, "(ζ, ζ, 0)": {"ζ = 0": [0, 0, 0, 145, 154, 154], "ζ = 1/8*": [43, 53, 83, 150, 152, 167], "ζ = 1/4": [80, 94, 112, 144, 188, 196], "ζ = 3/8*": [86, 121, 135, 136, 222, 222], "ζ = 1/2": [83, 112, 149, 149, 233, 233]}, "(0, 0, ζ)": {"ζ = 0": [0, 0, 0, 145, 154, 154], "ζ = 1/8*": [22, 33, 33, 136, 145, 145], "ζ = 1/4*": [-54, 58, 58, 121, 121, 136], "ζ = 3/8*": [-97, 68, 68, 98, 98, 155], "ζ = 1/2": [-110, 60, 60, 95, 95, 165]}}, "density_of_states": {"bin_width_cm-1": 20, "percent_of_modes": [0, 1, 2, 5, 13, 16, 8, 13, 12, 12, 6, 1], "percent_imaginary": 9.6}, "mean_frequency_cm-1": null, "zero_point_energy_meV_per_atom": null, "vibrational_entropy_J_per_K_mol_atoms": null, "isochoric_heat_capacity_J_per_K_mol_atoms": null}, "structure": {"cell": {"a": 3.044, "c": 3.393}, "sites": [["Ta", "1a", 0, 0, 0], ["Ru", "1d", 0.5, 0.5, 0.5]], "relaxed_in": "r²SCAN", "starting_structure": "a measured one from the Crystallography Open Database"}, "ground_state": {"method": "r²SCAN", "program": "our DFT code", "energy_above_hull_meV_per_atom": 76, "magnetic_order": "none"}, "notes_on_the_results": {"notes": ["The imaginary modes weren't calculated again with more k-points, although too few can make one where the bands are steep.", "There are imaginary modes at 4 of the 10 wavevectors that were calculated. The lowest calculated mode is 145i cm⁻¹ at R. It has 71% of its kinetic energy on Ru and 29% on Ta. Ru moves furthest. So the crystal, as calculated, would distort at 0 K, unless zero-point motion prevents it. Heat can make such a structure stable, which harmonic phonons can't show.", "The sums over the modes don't count as values, since they need every mode to be real. With every imaginary mode, which is 9.6% of all, taken as a real one of the same size, the sums over the zone give a mean frequency of 133 cm⁻¹, a zero-point energy of 24.8 meV per atom, and at 298 K an entropy of 38.3 and a heat capacity of 24.0 J/(K·mol of atoms).", "The remaining notes are on the crystal's structure and ground state.", "The crystal lies 76 meV per atom above another structure of this formula, one from our own calculations in space group P2/m."]}, "run_times": {"this_property": ["Our DFT code, r²SCAN single point (2 atoms, 7,840 k-points): 18 s on 4 vCPUs (AMD EPYC).", "Our DFT code, r²SCAN single point, 16 runs: from 13 s (2 atoms, 7,840 k-points) to 61 s (8 atoms, 1,960 k-points) on 16 vCPUs (AMD EPYC), summing to 9.6 min.", "phonopy, phonon spectrum and thermal properties from given force constants (2 atoms): 2 s on 4 vCPUs (AMD EPYC).", "phonopy, phonon density of states from given force constants (2 atoms): 2 s on 4 vCPUs (AMD EPYC).", "phonopy, phonon dispersion from given force constants (2 atoms): 1 s on 4 vCPUs (AMD EPYC).", "Together these used 2.6 vCPU-hours."]}}